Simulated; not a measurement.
{"series": "Ions by the loss of OH from SnF(OH)ₙ, in the gas", "what_changes": "the number of OH ligands, n", "about": "These values are gathered from the members' own records, and the series may have further members that aren't given here. A pair of members is compared in the methods that have both. The methods disagree on it if two put it in opposite orders, each by more than any stated margin, and it's otherwise too close to tell if one is within that margin. Signs are counted likewise. A percentage is null where the mean size is within the margin. Agreement between methods doesn't show that they're right.", "quantities": [{"quantity": "the threshold at 0 K of dissociative attachment, with the electron on what is lost, in eV", "methods_and_checks": ["A threshold is the least energy that an electron has to bring for the parts at rest, with no barrier or resonance calculated, and a negative one means that the step gives out energy. Single points in PySCF, in a triple-zeta basis with diffuse functions (quadruple zeta for CCSD(T)), on ωB97X-D3(BJ) structures, with a shared spin–orbit shift and, unless the value is vertical, zero-point energy. A member may never have been made. Each ion has the lowest form that any start reached. Other isomers weren't searched for, and may lie lower. Thresholds of attachment aren't checked against measurements."], "members": [{"member": "e⁻ + SnF(OH) → SnF + OH⁻", "ωB97M-V": 2.4, "PBE0-D3(BJ)": 2.42, "r²SCAN-D4": 2.46, "B2GP-PLYP-D3(BJ)": 2.39, "CCSD(T)": 2.39}, {"member": "e⁻ + SnF(OH)2 → SnF(OH) + OH⁻", "ωB97M-V": -0.06, "PBE0-D3(BJ)": 0.09, "r²SCAN-D4": 0.17, "B2GP-PLYP-D3(BJ)": -0.15, "CCSD(T)": -0.12}, {"member": "e⁻ + SnF(OH)3 → SnF(OH)2 + OH⁻", "ωB97M-V": 1.98, "PBE0-D3(BJ)": 1.96, "r²SCAN-D4": 1.89, "B2GP-PLYP-D3(BJ)": 1.95, "CCSD(T)": 2.06}], "agreement": {"margin": 0.05, "all methods": {"on_each_member's_sign": {"agree": 2, "disagree": 1}, "on_each_pair's_order": {"agree": 3, "disagree": 0}}, "PBE0-D3(BJ) against ωB97M-V": {"on_each_member's_sign": {"agree": 2, "disagree": 1}, "on_each_pair's_order": {"agree": 3, "disagree": 0}, "mean_difference": 0.05, "mean_absolute_difference_as_percent_of_the_mean_size": 4.3, "mean_absolute_difference_in_changes_between_members_as_percent_of_their_mean_size": 6.9}, "r²SCAN-D4 against ωB97M-V": {"on_each_member's_sign": {"agree": 2, "disagree": 1}, "on_each_pair's_order": {"agree": 3, "disagree": 0}, "mean_difference": 0.0667, "mean_absolute_difference_as_percent_of_the_mean_size": 8.6, "mean_absolute_difference_in_changes_between_members_as_percent_of_their_mean_size": 13.0}, "B2GP-PLYP-D3(BJ) against ωB97M-V": {"on_each_member's_sign": {"agree": 3, "disagree": 0}, "on_each_pair's_order": {"agree": 3, "disagree": 0}, "mean_difference": -0.0433, "mean_absolute_difference_as_percent_of_the_mean_size": 2.9, "mean_absolute_difference_in_changes_between_members_as_percent_of_their_mean_size": 3.3}, "CCSD(T) against ωB97M-V": {"on_each_member's_sign": {"agree": 3, "disagree": 0}, "on_each_pair's_order": {"agree": 3, "disagree": 0}, "mean_difference": 0.00333, "mean_absolute_difference_as_percent_of_the_mean_size": 3.4, "mean_absolute_difference_in_changes_between_members_as_percent_of_their_mean_size": 5.7}}}, {"quantity": "the threshold at 0 K of dissociative ionisation, in eV", "methods_and_checks": ["A threshold is the least energy that an electron has to bring for the parts at rest, with no barrier or resonance calculated, and a negative one means that the step gives out energy. Single points in PySCF, in a triple-zeta basis with diffuse functions (quadruple zeta for CCSD(T)), on ωB97X-D3(BJ) structures, with a shared spin–orbit shift and, unless the value is vertical, zero-point energy. A member may never have been made. Each ion has the lowest form that any start reached. Other isomers weren't searched for, and may lie lower. The check that follows covers only the members that are marked as within it. On 16 measured thresholds of dissociative ionisation (of halomethanes, three hydrides and three carbonyls), ωB97M-V is off by a mean of 0.25 eV (2.1%), which passes the limit of 3% that was set beforehand, as do its trends."], "members": [{"member": "e⁻ + SnF(OH) → SnF⁺ + OH + 2 e⁻", "ωB97M-V": 11.33, "PBE0-D3(BJ)": 11.29, "r²SCAN-D4": 11.41, "B2GP-PLYP-D3(BJ)": 11.34, "CCSD(T)": 11.4}, {"member": "e⁻ + SnF(OH)2 → SnF(OH)⁺ + OH + 2 e⁻", "ωB97M-V": 11.87, "PBE0-D3(BJ)": 11.76, "r²SCAN-D4": 11.82, "B2GP-PLYP-D3(BJ)": 11.88, "CCSD(T)": 11.98}, {"member": "e⁻ + SnF(OH)3 → SnF(OH)2⁺ + OH + 2 e⁻", "ωB97M-V": 12.38, "PBE0-D3(BJ)": 12.24, "r²SCAN-D4": 12.28, "B2GP-PLYP-D3(BJ)": 12.37, "CCSD(T)": 12.49}], "agreement": {"margin": 0.05, "all methods": {"on_each_member's_sign": {"agree": 3, "disagree": 0}, "on_each_pair's_order": {"agree": 3, "disagree": 0}}, "PBE0-D3(BJ) against ωB97M-V": {"on_each_member's_sign": {"agree": 3, "disagree": 0}, "on_each_pair's_order": {"agree": 3, "disagree": 0}, "mean_difference": -0.0967, "mean_absolute_difference_as_percent_of_the_mean_size": 0.8, "mean_absolute_difference_in_changes_between_members_as_percent_of_their_mean_size": 9.5}, "r²SCAN-D4 against ωB97M-V": {"on_each_member's_sign": {"agree": 3, "disagree": 0}, "on_each_pair's_order": {"agree": 3, "disagree": 0}, "mean_difference": -0.0233, "mean_absolute_difference_as_percent_of_the_mean_size": 0.6, "mean_absolute_difference_in_changes_between_members_as_percent_of_their_mean_size": 17.1}, "B2GP-PLYP-D3(BJ) against ωB97M-V": {"on_each_member's_sign": {"agree": 3, "disagree": 0}, "on_each_pair's_order": {"agree": 3, "disagree": 0}, "mean_difference": 0.00333, "mean_absolute_difference_as_percent_of_the_mean_size": 0.1, "mean_absolute_difference_in_changes_between_members_as_percent_of_their_mean_size": 1.9}, "CCSD(T) against ωB97M-V": {"on_each_member's_sign": {"agree": 3, "disagree": 0}, "on_each_pair's_order": {"agree": 3, "disagree": 0}, "mean_difference": 0.0967, "mean_absolute_difference_as_percent_of_the_mean_size": 0.8, "mean_absolute_difference_in_changes_between_members_as_percent_of_their_mean_size": 3.8}}}, {"quantity": "the threshold at 0 K of dissociative attachment, with the electron on what remains, in eV", "methods_and_checks": ["A threshold is the least energy that an electron has to bring for the parts at rest, with no barrier or resonance calculated, and a negative one means that the step gives out energy. Single points in PySCF, in a triple-zeta basis with diffuse functions (quadruple zeta for CCSD(T)), on ωB97X-D3(BJ) structures, with a shared spin–orbit shift and, unless the value is vertical, zero-point energy. A member may never have been made. Each ion has the lowest form that any start reached. Other isomers weren't searched for, and may lie lower. Thresholds of attachment aren't checked against measurements."], "members": [{"member": "e⁻ + SnF(OH) → SnF⁻ + OH", "ωB97M-V": 3.05, "PBE0-D3(BJ)": 2.85, "r²SCAN-D4": 2.85, "B2GP-PLYP-D3(BJ)": 3.07, "CCSD(T)": 3.05}, {"member": "e⁻ + SnF(OH)2 → SnF(OH)⁻ + OH", "ωB97M-V": 0.89, "PBE0-D3(BJ)": 0.85, "r²SCAN-D4": 0.93, "B2GP-PLYP-D3(BJ)": 0.86, "CCSD(T)": 0.9}, {"member": "e⁻ + SnF(OH)3 → SnF(OH)2⁻ + OH", "ωB97M-V": 0.34, "PBE0-D3(BJ)": 0.34, "r²SCAN-D4": 0.34, "B2GP-PLYP-D3(BJ)": 0.32, "CCSD(T)": 0.45}], "agreement": {"margin": 0.05, "all methods": {"on_each_member's_sign": {"agree": 3, "disagree": 0}, "on_each_pair's_order": {"agree": 3, "disagree": 0}}, "PBE0-D3(BJ) against ωB97M-V": {"on_each_member's_sign": {"agree": 3, "disagree": 0}, "on_each_pair's_order": {"agree": 3, "disagree": 0}, "mean_difference": -0.08, "mean_absolute_difference_as_percent_of_the_mean_size": 5.6, "mean_absolute_difference_in_changes_between_members_as_percent_of_their_mean_size": 7.4}, "r²SCAN-D4 against ωB97M-V": {"on_each_member's_sign": {"agree": 3, "disagree": 0}, "on_each_pair's_order": {"agree": 3, "disagree": 0}, "mean_difference": -0.0533, "mean_absolute_difference_as_percent_of_the_mean_size": 5.6, "mean_absolute_difference_in_changes_between_members_as_percent_of_their_mean_size": 8.9}, "B2GP-PLYP-D3(BJ) against ωB97M-V": {"on_each_member's_sign": {"agree": 3, "disagree": 0}, "on_each_pair's_order": {"agree": 3, "disagree": 0}, "mean_difference": -0.01, "mean_absolute_difference_as_percent_of_the_mean_size": 1.6, "mean_absolute_difference_in_changes_between_members_as_percent_of_their_mean_size": 1.8}, "CCSD(T) against ωB97M-V": {"on_each_member's_sign": {"agree": 3, "disagree": 0}, "on_each_pair's_order": {"agree": 3, "disagree": 0}, "mean_difference": 0.04, "mean_absolute_difference_as_percent_of_the_mean_size": 2.8, "mean_absolute_difference_in_changes_between_members_as_percent_of_their_mean_size": 4.1}}}]}